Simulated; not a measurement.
{"formula": "DyMoO4Cl", "space_group": "C2/m", "property": "point defect", "of": {"defect": "Nb on Mo's site"}, "method": {"name": "r²SCAN supercell at one k-point, searched from several starting structures in PBEsol, relaxed in VASP, given its energies by single points in our DFT code, corrected for its size, and set against HSE06's band edges", "program": "VASP 6.6.1 for the supercells' structures, with our DFT code for their energies, our DFT code for the band edges and the permittivity, and pydefect 0.10.1 for the correction", "known_error": "Twenty-four acceptors' levels were 0.26 eV from measured ones on average, and mostly too deep; formation energies were 0.5 eV off for Schottky and Frenkel pairs, nearly all in halides, and a like calculation of neutral oxygen vacancies was 0.8 eV off. All those tests but the oxygen vacancies' had VASP's energies for the supercells, and not our DFT code's. The cells weren't relaxed again in our DFT code, which would usually change the energies only slightly."}, "notes": ["Charges from +1 to −1 were calculated, in a supercell of 56 atoms whose images lie 9.9 Å apart. There, at one mean-value k-point, away from Γ, VASP relaxed ten defect structures with PBEsol, and then, with r²SCAN, the best at each charge that the defect held. A relaxation stops, often at its first step in the second functional, once it is predicted to gain under 4 meV more in the first or 8 meV in the second, and that gain is counted. One that runs out of steps may have up to 50 meV left. The size correction (after Kumagai and Oba) uses a static permittivity of 8.2 to 9.9 by axis.", "Aligned by the mean electrostatic potential, HSE06's valence-band top lies 0.52 eV below r²SCAN's, and its conduction-band bottom 0.34 eV above r²SCAN's, whose gap is 2.95 eV with the supercell's settings. The 4f electrons of Dy are held in the core, so any band edge, level or trapping that they would bring is left out. Unless it is said below, a deep level stays put while those edges move, so its depth changes by that edge's shift.", "The competing phases have Dy only as trivalent, so a real phase with another valence could raise the defect's least cost.", "Where Nb has a partly filled d or f shell, its levels are less sure, since r²SCAN misplaces such a shell.", "Only the nearest neighbours are listed, so longer bonds may be left out. In such a compound of Mo, HSE06's gap may be too wide as well as too narrow, and the levels' depths err with it. The edges' error also passes into the formation energies of charged states, and of those with a shallow or localised carrier.", "The remaining notes are on the crystal's structure and ground state.", "Dy is calculated as trivalent, with its 4f electrons held in the core, so their moment and levels are left out. Its PAW file is pslibrary's, regenerated with an added f projector that was set by agreement with VASP.", "The gap in r²SCAN is usually too narrow, but the 4f levels that are left out, above all Pr's and Tb's, can really lie inside a wide gap, and make the real one narrower still."], "caution": "Some of these results are doubtful; see the notes after them.", "structure": {"cell": {"a": 10.223, "b": 7.224, "c": 6.82, "beta": 107.25}, "sites": [["Dy", "4i", 0.2229, 0, 0.1105], ["Mo", "4i", 0.3625, 0, 0.7315], ["O", "4i", 0.2953, 0, 0.4654], ["O", "4i", 0.4584, 0, 0.2007], ["O", "8j", 0.1997, 0.3106, 0.1529], ["Cl", "4i", 0.0092, 0, 0.7636]], "relaxed_in": "r²SCAN", "starting_structure": "a calculated one from the Materials Project"}, "values": {"host_band_gap_eV": 3.8, "stable_charges": [-1], "further_charges_may_be_stable": true, "transition_levels": [], "formation_energy_with_fermi_level_at_valence_band_top_eV": {"-1": 3.54}, "formation_energy_with_fermi_level_in_mid_gap_eV": 1.64, "growth_for_these_energies": {"favours_the_defect": "most", "chemical_potentials_from_elements_at_0_K_eV": {"Nb": -6.34, "Mo": -3.5}, "in_equilibrium_with": ["Cl₂ gas at 1000 K and 1 bar", "solid DyNbO₄ from the Materials Project"]}}, "ground_state": {"method": "r²SCAN", "program": "our DFT code", "energy_above_hull_meV_per_atom": 0, "magnetic_order_without_4f_moments": "none"}, "notes_on_the_results": {"notes": ["The formation energies and levels are from single points in our DFT code with r²SCAN, at the same k-point, on the structures that VASP relaxed: the perfect cell's and the defect's at charges of +1, 0 and −1, and also as the trapped hole distorts it. The elements' energies are our DFT code's too, as the chemical potentials are. The structures, the spins, the orbitals that decide which states count and the relaxation that follows a capture are VASP's. So are r²SCAN's own gap and band edges above, and the energy by which the perfect crystal traps a carrier, which therefore compares only roughly with the energies here. Our DFT code holds the 4f electrons of Dy in the core too, with an f projector that was set by agreement with VASP.", "It isn't known whether the defect can turn positive.", "At a charge of −1, it has 4 O at 1.84 to 1.89 Å, where Mo had 4 O at 1.74 to 1.79 Å. At a charge of 0 the defect has the localised hole. 45% of its orbital is on one Cl, with 36% on one O and 6% on one Nb nearby. The Cl's 2 bonds to Dy, of 2.70 to 2.77 Å, lengthen by between 0.04 and 0.55 Å. The angle between those two bonds closes from 107° to 96°. Of the atoms that hold it, one Cl and one O close from 3.08 to 2.43 Å.", "At a charge of +1 it or the atoms near it can rearrange, but the best such structure that was found misses being stable by 0.73 eV where it comes nearest: it has 5 O at 1.83 to 2.08 Å, where Mo had 4 O at 1.74 to 1.79 Å, and lies 0.6 Å off the site, and one O atom has moved 1.6 Å off its site, and two O have formed a bond of 1.48 Å.", "The following capture's numbers are only for information, and aren't settled, since the energy of one of its two charges isn't. At a charge of 0 the defect can capture an electron from the conduction-band bottom, which frees 2.83 eV. The atoms then move, by 4.2 amu^½ Å in mass-weighted distance, and give 1.60 eV to phonons, so the emission peaks at 1.23 eV. Of that relaxation, 0.34 eV is the correction for the cell's size, mostly for the ions' polarisation beyond it. The motion and its forces are only those within the cell. By the forces that set off that motion, the phonons' mean energy is 50 meV, and so the Huang–Rhys factor is 32. That makes the band 0.67 eV wide at half its height in the cold, and 0.77 eV at 300 K. The two states' parabolas cross 0.23 eV up, which is the classical barrier to capture without light. Any error in HSE06's gap passes into these energies.", "A hole traps itself beside it by 0.99 eV, and in the perfect crystal by 0.85 eV, both by VASP, so the defect hardly binds it, and the energy and levels at a charge of 0 aren't counted.", "These numbers aren't settled, and are only for information. With the Fermi level at the valence-band top, the formation energy came out at 3.31 eV at a charge of +1 and 2.57 eV at 0. A localised carrier's energy is from an orbital of the distorted cell without it, and moves with its band edge from r²SCAN to HSE06. Counted from the valence-band top, the runs put the level (0/−1) at 0.97 eV.", "Cl₂ and O₂ are taken as no richer than at 1000 K and 1 bar, and all else is at 0 K. With the Fermi level less than 0.26 eV below the conduction-band bottom its energy is below zero, so it would form until it had pushed the Fermi level back."]}, "run_times": {"this_property": ["Our DFT code, r²SCAN single point (14 atoms, 48 k-points): 18 s on 4 vCPUs (Intel Xeon).", "Our DFT code, HSE06 single point with band energies (14 atoms, 48 k-points, bands at 5 k-points): 2.0 min on 16 vCPUs (Intel Xeon).", "Our DFT code, r²SCAN single point with band energies (14 atoms, 84 k-points, bands at 4 k-points): 22 s on 4 vCPUs (Intel Xeon).", "Our DFT code, r²SCAN DFPT Γ-point phonons, permittivity and Born charges with their ground state (14 atoms, 48 k-points): 9.4 min on 16 vCPUs (Intel Xeon).", "pydefect, finite-size charge corrections, 18 runs: 2 to 4 s each on 4 vCPUs (Intel Xeon), summing to 45 s.", "Our DFT code, r²SCAN single point, 5 runs (56 atoms, 1 k-point): from 7 s (charged cell) to 15 s on 16 vCPUs (Intel Xeon), summing to 54 s.", "Our DFT code, r²SCAN single point with band energies (14 atoms, 84 k-points, bands at 14 k-points): 6 s on 16 vCPUs (Intel Xeon).", "Its runs, timed or not, include those on the perfect crystal, and any on an element, but not those behind its hull of competing phases."]}}